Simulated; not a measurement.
{"formula": "LuRh3C", "space_group": "Pm-3m", "property": "optical response and colour of a metal", "method": {"name": "r²SCAN", "program": "dft", "known_error": "In our tests on 21 metals, its reflectance near 633 nm missed the measured one by 4 percentage points in the median, but by 19 to 28 in copper, TiN and AuAl₂, and in an earlier test by 38 in VN."}, "notes": ["The spectrum is that of independent particles, without local fields or spin–orbit coupling. The free electrons' damping isn't calculated, but taken as 0.1 eV. The transitions between bands are smeared by 0.1 eV, and their lifetimes, which would smooth peaks and dips, are left out.", "A reflectance is a flat surface's at normal incidence, and the colour is that of its mirror reflection in daylight. They and ε are means over polarisations. The film is free-standing and has that mean ε, and the sunlight is AM1.5G. The sphere is far smaller than the wavelength, and a value for a range is a mean over photon energy. The dip is the lowest clear local minimum from 390 to 750 nm, and its place is only rough.", "The lowest plasmon is taken as the first energy at which ε₁ rises through zero with an ε₂ under 2, or under 5 if that zero is sharp. The strongest peak of energy loss can lie far higher. Over 8 eV ε₁ often grazes zero, so the plasmon can be many eV wide, and another zero could have counted. Its energy hasn't been tested against measurement."], "structure": {"cell": {"a": 4.118}, "sites": [["Lu", "1a", 0, 0, 0], ["Rh", "3c", 0, 0.5, 0.5], ["C", "1b", 0.5, 0.5, 0.5]], "relaxed_in": "r²SCAN", "starting_structure": "a calculated one from the Materials Project"}, "values": {"unscreened_plasma_energy_of_free_electrons_eV": 1.59, "lowest_plasmon_eV": 8.02, "interband_onset_eV": null, "reflectance_percent": {"450 nm": 52, "550 nm": 56, "633 nm": 50, "650 nm": 49}, "permittivity_at_633_nm": {"ε1": 16, "ε2": 21}, "dip_in_reflectance": {"wavelength_nm": 740, "reflectance_percent": 48}, "interband_ε2": {"0.5 eV": 19, "0.75 eV": 23, "1 eV": 32, "1.25 eV": 32, "1.5 eV": 21, "2 eV": 22, "3 eV": 16, "5 eV": 12}, "colour_CIELAB": {"L*": 79, "a*": -7, "b*": 2, "C*": 7}, "sunlight_absorbed_by_an_opaque_piece_percent": 47, "daylight_through_a_10_nm_film_percent": 15, "absorption_of_a_small_sphere_in_water_um2_per_um3": {"400 to 700 nm": 11, "700 to 1350 nm": 3.8}, "mean_interband_ε2_from_800_to_2500_nm": 27}, "ground_state": {"method": "r²SCAN", "program": "dft", "energy_above_hull_meV_per_atom": 27, "magnetic_order": "none"}, "notes_on_the_results": {"notes": ["The mean ε₁ first rises through zero at 0.19 eV, but with an ε₂ of 44 that is too damped to count as a plasmon. The lowest zero that is sharp, or has little loss, is the plasmon at 8.02 eV.", "Up to 8 eV, the mean ε₂ of the transitions between bands has local peaks of 38 at 1.1 eV, 32 at 2.3 eV and 14 at 4.8 eV. It is already over 1 at 0.3 eV, the lowest energy that is looked at, so no onset is given. A clear window, in which it stays under 1 just above the plasmon, is looked for only where the plasmon lies under 5 eV.", "Between 0.5 and 5 eV, a small sphere of it in water absorbs with its most prominent peak at 3.60 eV, where its cross-section for each volume is 32 μm² per μm³ and ε is 0.99 + 9.9i. By 5 eV that cross-section has risen further, to 42. The sphere's plasmon needs ε₁ near −3.5 and a small ε₂."]}, "run_times": {"this_property": ["r²SCAN single point with independent-particle optics (5 atoms, 864 k-points, 43 empty bands): 2.2 min on 4 vCPUs (AMD EPYC)."]}}